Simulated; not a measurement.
{"formula": "TmPO4", "space_group": "I4_1/amd", "property": "the optical frequencies, with the atoms that move in each", "method": {"name": "lattice dynamics at Γ, starting from the crystal as relaxed in PBEsol", "program": "our DFT code", "run_in": "PBEsol", "as_run": ["Our DFT code calculated the vibrations at Γ by perturbation theory in PBEsol, for the relaxed crystal."], "in_general": "The harmonic frequencies at the zone centre of the primitive cell are calculated in the ground state's own method and magnetic order, for a metal or an insulator. They leave out the longitudinal shift, anharmonicity and the rest of the zone, so they can't show that a crystal is stable. Against 15 or more crystals' measurements, r²SCAN's and HSE06's highest frequency was typically 2 or 3% off, more if soft. Our DFT code gives the force constants, or VASP the forces on displaced atoms, from which our own scripts take them. The scripts impose the crystal's symmetry and the acoustic sum rule, and find the modes.", "caveats": ["Our PAW files hold the 4f electrons of Tm in the core, as those of a trivalent ion, so its 4f moments and levels are left out unless a method treats that shell by name."]}, "notes": ["Our DFT code calculated the vibrations at Γ by perturbation theory in PBEsol, for the relaxed crystal."], "values": {"lowest_optical_vibration_at_Γ_in_cm⁻¹": 115, "highest_vibration_at_Γ_without_the_longitudinal_shift_in_cm⁻¹": 1048}, "structure": {"origin_choice": 2, "cell": {"a": 6.8, "c": 5.932}, "sites": [["Tm", "4a", 0, 0.75, 0.125], ["P", "4b", 0, 0.25, 0.375], ["O", "16h", 0, 0.0729, 0.2112]], "relaxed_in": "PBEsol", "starting_structure": "a measured one from the Crystallography Open Database"}, "notes_on_the_results": {"notes": ["Optical vibrations at Γ in cm⁻¹, each with the element that has the largest share of its kinetic energy: 115 (100% O), 131 (×2, 79% Tm), 140 (95% Tm), 183 (×2, 77% O), 200 (×2, 50% O), 231 (100% O), 264 (55% O), 297 (×2, 72% O), 310 (66% O), 310 (100% O), 335 (×2, 96% O), 399 (100% O), 470 (100% O), 491 (×2, 71% O), 543 (100% O), 552 (×2, 78% O), 610 (65% O), 633 (70% O), 964 (100% O), 972 (×2, 59% O), 980 (100% O), 1004 (×2, 60% O), 1045 (55% O), 1048 (61% O). In a polar crystal these are the transverse frequencies.", "Each element's frequency in cm⁻¹, if one of its atoms moved in every primitive cell, all in step, with the other atoms held, as a root mean square over sites and directions: Tm 152, P 719 and O 585. The root mean square of all the frequencies at Γ, with the three acoustic ones as zero, is 564 cm⁻¹."]}, "run_times": {"this_calculation": ["Our DFT code, PBEsol DFPT Γ-point phonons with their ground state (12 atoms, 4×4×4 k-mesh): 33 s on 4 vCPUs (AMD EPYC)."]}}